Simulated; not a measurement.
{"material": "amorphous HfAl₂O₅", "defect": "As in place of Hf", "method": "These results are calculated by density functional theory, in the hybrid HSE06 unless a key names another functional. The film is modelled by 6 periodic cells, with no surface, which were chosen from 8 for a low energy and a wide gap. First the learned potential PET-MAD-S 1.6 quenched them from the melt at about 70 K/ps, with springs to keep hot anions from pairing. r²SCAN then aged each by keeping whichever of over 100 local disturbances lowered it, and r²SCAN+rVV10 relaxed it to zero stress. Plain r²SCAN then relaxed its atoms once more. Each site is a random Hf atom of a cell. The film only relaxes about the defect, and isn't melted or annealed with it, so an impurity that was there during growth may be bonded otherwise. Our plane-wave PAW DFT code relaxed each charge at fixed volume and spin, first in r²SCAN (500 eV) from distorted starts and from the neighbouring charges' structures, and then in HSE06 (450 eV) from the best of those, at the k-point (¼, ¼, ¼), with Γ too for the band edges. Spin–orbit coupling and zero-point motion are left out. Charged cells have Kumagai and Oba's correction, and vertical levels that of Gake et al., both in our own code, with the film's dielectric constants from perturbation theory in r²SCAN, at Γ in one to three of its cells.", "known_error": "In our tests, mostly on vacancies, H and main-group guests in oxides and nitrides, a site's thermodynamic level in HSE06 moved by 0.05 eV in VASP at the same structures (root mean square), by 0.2 in a cell four times as large, and by 0.2 with 60% more starts, which moved a mean of six sites by 0.1. Most hardly moved, and a few by 1 eV or more. Those starts moved HSE06's vertical levels by 0.4 eV, and formation energies in both HSE06 and r²SCAN by 0.2, apart from two sites in Si₃N₄. Where we compared them, HSE06's gaps of such cells lay from about 1.5 eV under measured ones (SiO₂ and AlN) to about 1 over (Nb₂O₅), so whether a level near an edge is in a real film's gap isn't settled.", "check_against_measurements": "In HSE06, eleven vertical levels in amorphous oxides were 0.9 eV from measured absorption, photoemission and detrapping energies (root mean square), which misses our bar of 0.6, though an absorption also has the attraction that these leave out. The error in a change was 1.2 eV, against 2.1 for predicting none. HSE06's thermodynamic levels in two silicate glasses failed against redox potentials in melts: under 80% of pairs were in order, and changes were worse than predicting none. A melt compensates each charge and these cells don't, and the errors follow the defect's charge, by about 1 eV for each unit.", "definitions": "A level is the Fermi level at which two relaxed charges are equal in energy, whatever barrier lies between them. A vertical level keeps the atoms of its first charge, and has no attraction between electron and hole. Each method's edges are its own highest filled and lowest empty levels of the same cell with nothing added. They can be tail states, and they and the film's own traps can lie on the miscoordinated atoms that a fast quench leaves. U is the level at which a charge gains an electron less that at which it loses one. It is given only at sites where every carrier is on or beside the defect, and the spin on the As changes in both steps with no bond between anions made or broken, so its mean needn't be the difference of the mean levels. A carrier counts as spread if under about half of it lies in a sphere of 15 atoms' volume. So small a cell can't hold a shallow, hydrogen-like state. A state with no unpaired electron is spin-restricted. Each method has its own state of each charge, which is the lowest that it found, except that one with a spread carrier has to be 0.7 eV lower to count, and one with a carrier trapped elsewhere 0.5 eV. Charges that weren't tried can be lower, as the film itself can trap further carriers. A bond is any contact within 0.45 Å of the covalent radii's sum that no third atom bridges at over 80°. Formation energies have the Fermi level at the method's own valence edge, and exchange atoms with black As and hcp Hf. They leave out what the glass itself gained, where undoing the defect shows a gain. If the As held all the change, its formal valence would be the charge plus 4. An atom's spin or share is that in its Voronoi cell.", "charges_tried": ["+1", "0", "−1"], "site": "1 of 6", "place_angstrom": [1.98, 3.88, 2.41], "bonds_of_the_Hf_that_was_there_in_r2scan": "O at 2.05, O at 2.06, O at 2.07, O at 2.10, O at 2.11, O at 2.21 Å", "the_host_cells_atoms_by_number_of_bonds_in_r2scan": {"Al": {"4": 7, "5": 19, "6": 2}, "Hf": {"5": 1, "6": 4, "7": 8, "8": 1}, "O": {"2": 2, "3": 48, "4": 20}}, "structure_before_relaxing_made_from_the_r2scan_host": {"lattice_angstrom": [[10.701, 0.429, -0.087], [0.432, 10.55, 0.058], [-0.091, 0.06, 11.03]], "positions_angstrom": {"Al1": [8.18, 1.33, 3.96], "Al2": [1.84, 8.14, 5.42], "Al3": [6.03, 7.65, 1.26], "Al4": [7.5, 6.1, 3.25], "Al5": [4.05, 1.26, 1.24], "Al6": [1.04, 1.0, 4.58], "Al7": [5.02, 3.07, 10.17], "Al8": [5.67, 1.06, 7.17], "Al9": [3.54, 5.79, 11.49], "Al10": [9.41, 4.62, 0.32], "Al11": [4.93, 4.91, 3.36], "Al12": [7.87, 7.43, 9.69], "Al13": [9.04, 1.75, 6.68], "Al14": [6.92, 3.25, 7.72], "Al15": [5.75, 8.58, 8.24], "Al16": [3.57, 0.97, 8.9], "Al17": [7.53, 7.32, 6.59], "Al18": [1.52, 2.68, 6.97], "Al19": [4.56, 9.72, 5.93], "Al20": [3.55, 9.8, 3.42], "Al21": [8.38, 9.15, 2.15], "Al22": [6.75, 5.09, 10.49], "Al23": [5.56, 7.41, 4.66], "Al24": [1.27, 4.99, 5.55], "Al25": [7.17, 3.0, 2.05], "Al26": [10.53, 2.21, 2.16], "Al27": [9.54, 9.46, 4.95], "Al28": [5.02, 1.67, 4.08], "Hf29": [1.59, 10.29, 7.63], "Hf30": [3.28, 8.94, -0.15], "Hf31": [6.68, 10.73, 10.71], "Hf32": [8.6, 4.65, 5.59], "Hf33": [10.26, 10.85, 10.45], "Hf34": [10.01, 4.77, 8.39], "Hf35": [0.98, 8.99, 2.26], "Hf36": [10.34, 6.63, 2.71], "Hf37": [4.54, 4.37, 6.23], "Hf38": [2.85, 7.07, 8.22], "Hf39": [10.35, 7.93, 7.48], "Hf40": [1.39, 2.87, 10.62], "Hf41": [0.49, 6.99, 10.68], "O42": [7.77, 4.12, 0.75], "O43": [2.21, -0.12, 9.38], "O44": [5.91, 6.91, 2.87], "O45": [2.28, 8.47, 3.8], "O46": [3.92, 5.57, 7.66], "O47": [8.78, 2.19, 2.43], "O48": [4.36, 7.45, 0.81], "O49": [1.09, 3.23, 8.57], "O50": [11.25, 6.41, 8.71], "O51": [6.91, 9.18, 9.52], "O52": [6.84, 9.27, 1.28], "O53": [7.34, 1.5, 7.35], "O54": [7.25, 6.62, 4.98], "O55": [9.96, 6.26, 0.68], "O56": [0.4, 1.39, 6.24], "O57": [4.9, 4.82, 10.82], "O58": [1.22, 8.4, 8.51], "O59": [2.63, 2.28, 1.32], "O60": [0.47, 9.01, 6.15], "O61": [5.11, 2.75, 7.21], "O62": [5.61, 2.14, 0.77], "O63": [2.95, 10.68, 4.95], "O64": [8.56, 2.8, 5.08], "O65": [6.7, 4.52, 6.45], "O66": [4.15, 0.7, 2.89], "O67": [4.6, 5.9, 4.83], "O68": [1.1, 2.42, 3.57], "O69": [1.18, 7.02, 1.69], "O70": [2.02, 4.62, 0.33], "O71": [8.42, 10.05, 3.61], "O72": [3.07, 8.68, 6.64], "O73": [6.48, 3.74, 9.33], "O74": [4.26, 8.16, 9.1], "O75": [5.04, 10.22, 7.71], "O76": [9.79, 9.53, 1.17], "O77": [8.03, 0.95, 10.65], "O78": [5.19, 0.65, 5.5], "O79": [3.66, 5.06, 2.17], "O80": [6.91, 6.78, 0.01], "O81": [4.58, 10.53, 11.15], "O82": [8.78, 3.42, 7.53], "O83": [1.17, 5.21, 3.82], "O84": [10.11, 3.74, 10.13], "O85": [3.32, 2.5, 9.88], "O86": [9.06, 6.25, 7.04], "O87": [5.36, 1.34, 9.22], "O88": [10.69, 4.52, 6.23], "O89": [0.11, 0.19, 3.27], "O90": [10.96, 1.52, 0.46], "O91": [6.58, 1.87, 3.36], "O92": [1.4, 6.61, 6.29], "O93": [8.47, 5.59, 9.7], "O94": [8.94, 0.54, 5.42], "O95": [8.76, 8.59, 6.32], "O96": [2.52, 6.86, 10.29], "O97": [2.85, 9.69, 1.76], "O98": [2.57, 1.3, 7.43], "O99": [10.47, 8.35, 3.78], "O100": [6.9, 7.16, 8.23], "O101": [4.43, 3.36, 4.22], "O102": [6.62, 4.52, 2.99], "O103": [9.51, 8.24, 9.44], "O104": [2.5, 3.84, 6.05], "O105": [8.4, 7.4, 2.43], "O106": [5.84, 8.25, 6.37], "O107": [10.1, 0.73, 8.36], "O108": [1.08, 8.97, 11.05], "O109": [10.76, 3.94, 1.51], "O110": [9.09, 5.32, 3.73], "O111": [4.79, 8.92, 4.29], "As112": [1.98, 3.88, 2.41]}}, "gap_in_hse06_ev": 5.98, "gap_in_r2scan_ev": 4.72, "levels": [{"charges": "+1/0", "above_valence_edge_in_hse06_ev": 3.0, "below_conduction_edge_in_hse06_ev": 2.98, "above_valence_edge_in_r2scan_ev": 1.97}, {"charges": "0/−1", "above_valence_edge_in_hse06_ev": 2.17, "below_conduction_edge_in_hse06_ev": 3.81, "above_valence_edge_in_r2scan_ev": 1.37}, {"charges": "+1/−1", "above_valence_edge_in_hse06_ev": 2.58, "below_conduction_edge_in_hse06_ev": 3.4, "above_valence_edge_in_r2scan_ev": 1.67}], "vertical_levels": [{"from_charge": "+1", "to_charge": "0", "above_valence_edge_in_hse06_ev": 5.33, "below_conduction_edge_in_hse06_ev": 0.65}, {"from_charge": "0", "to_charge": "+1", "above_valence_edge_in_hse06_ev": 0.81, "below_conduction_edge_in_hse06_ev": 5.17}, {"from_charge": "0", "to_charge": "−1", "above_valence_edge_in_hse06_ev": 3.96, "below_conduction_edge_in_hse06_ev": 2.02}, {"from_charge": "−1", "to_charge": "0", "above_valence_edge_in_hse06_ev": 0.32, "below_conduction_edge_in_hse06_ev": 5.65}], "u_by_charge_in_hse06_ev": {"0": -0.83}, "states_in_hse06": [{"charge": "+1", "unpaired_electrons": 0, "lowest_of_the_charges_tried_at_fermi_levels": "below 2.58 eV", "formation_energy_in_r2scan_ev": 6.65, "correction_included_in_hse06_ev": -0.02, "bonds_of_the_added_As": "O at 1.67, O at 1.76, O at 1.80, O at 1.83, O at 1.90 Å", "unpaired_electrons_tried_in_either_method": [0], "starts": {"HSE06": 1, "r²SCAN": 8}, "largest_force_ev_per_angstrom": 0.018, "relaxed_positions_of_atoms_that_moved_over_0.15_angstrom": {"Al6": [1.23, 1.1, 4.58], "Al10": [9.1, 4.85, 0.11], "Al11": [4.84, 4.76, 3.45], "Al22": [6.53, 5.16, 10.48], "Al26": [10.38, 2.08, 1.88], "Hf33": [10.24, 10.72, 10.31], "Hf40": [1.37, 3.01, 10.71], "O42": [7.62, 4.19, 0.71], "O46": [4.03, 5.67, 7.72], "O57": [4.77, 4.8, 10.89], "O59": [2.67, 2.47, 1.45], "O68": [1.96, 2.6, 4.01], "O70": [1.92, 4.81, 0.14], "O79": [3.38, 4.74, 2.35], "O83": [1.22, 5.0, 3.74], "O84": [10.1, 3.92, 10.29], "O85": [3.27, 2.44, 10.03], "O89": [0.32, 0.49, 3.17], "O90": [10.91, 1.52, 0.27], "O101": [4.58, 3.31, 4.43], "O104": [2.55, 3.93, 6.26], "O109": [11.17, 3.75, 1.81], "As112": [2.0, 3.63, 2.69]}}, {"charge": "0", "unpaired_electrons": 1, "carriers": "on or beside the defect", "formation_energy_in_r2scan_ev": 8.62, "bonds_of_the_added_As": "O at 1.70, O at 1.80, O at 1.88, O at 2.13 Å", "atoms_with_most_spin": [{"atom": "As112", "spin": 0.33}, {"atom": "O79", "spin": 0.27, "from_the_added_atom_angstrom": 2.3, "bonds": "Al at 1.73, Al at 1.80 Å"}, {"atom": "O83", "spin": 0.12, "from_the_added_atom_angstrom": 2.1, "bonds": "Al at 1.74, Hf at 2.05, As at 2.13 Å"}], "unpaired_electrons_tried_in_either_method": [1], "starts": {"HSE06": 1, "r²SCAN": 13}, "largest_force_ev_per_angstrom": 0.024, "relaxed_positions_of_atoms_that_moved_over_0.15_angstrom": {"Al10": [9.12, 4.81, 0.14], "Al22": [6.57, 5.15, 10.43], "Al26": [10.33, 2.0, 1.85], "Hf33": [10.23, 10.64, 10.29], "Hf40": [1.37, 2.99, 10.71], "Hf41": [0.58, 6.82, 10.73], "O42": [7.62, 4.18, 0.7], "O46": [4.06, 5.69, 7.66], "O47": [8.67, 2.17, 2.32], "O55": [10.02, 6.12, 0.78], "O68": [1.7, 2.57, 4.05], "O70": [1.91, 4.79, 0.11], "O84": [10.09, 3.88, 10.27], "O89": [0.25, 0.41, 3.17], "O90": [10.88, 1.43, 0.25], "O104": [2.55, 3.93, 6.27], "O107": [10.05, 0.66, 8.23], "O109": [11.07, 3.65, 1.77], "As112": [1.93, 3.56, 2.69]}}, {"charge": "−1", "unpaired_electrons": 0, "carriers": "on or beside the defect", "lowest_of_the_charges_tried_at_fermi_levels": "above 2.58 eV", "formation_energy_in_r2scan_ev": 9.99, "correction_included_in_hse06_ev": 0.25, "bonds_of_the_added_As": "O at 1.81, O at 1.85, O at 1.93, O at 2.28, Hf at 3.26 Å", "other_minima": [{"uncorrected_energy_over_this_in_hse06_ev": 0.08, "unpaired_electrons": 0}], "unpaired_electrons_tried_in_either_method": [0, 2], "starts": {"HSE06": 2, "r²SCAN": 30}, "largest_force_ev_per_angstrom": 0.035, "relaxed_positions_of_atoms_that_moved_over_0.15_angstrom": {"Al2": [1.3, 7.6, 5.01], "Al5": [3.97, 1.39, 1.18], "Al6": [1.09, 1.26, 4.55], "Al9": [3.65, 5.85, 11.37], "Al13": [9.0, 1.56, 6.99], "Al16": [3.57, 0.87, 9.19], "Al18": [1.82, 2.54, 7.12], "Al19": [4.67, 9.65, 6.01], "Al24": [1.18, 4.3, 5.14], "Al26": [10.27, 1.97, 1.79], "Al27": [9.54, 9.59, 5.07], "Hf29": [1.76, 10.2, 7.45], "Hf33": [10.24, 10.49, 10.21], "Hf38": [2.85, 7.18, 8.1], "Hf40": [1.2, 2.7, 10.6], "Hf41": [0.54, 6.84, 10.76], "O44": [6.0, 7.06, 2.87], "O46": [4.03, 5.73, 7.62], "O47": [8.61, 2.02, 2.28], "O51": [6.91, 9.14, 9.68], "O55": [10.05, 6.08, 0.77], "O56": [0.63, 1.39, 6.33], "O59": [2.5, 2.44, 1.45], "O63": [2.93, 10.83, 4.89], "O64": [8.26, 2.94, 4.81], "O68": [1.13, 2.92, 4.07], "O72": [3.17, 8.84, 6.81], "O75": [5.26, 10.13, 7.74], "O76": [9.81, 9.63, 1.29], "O77": [8.1, 0.79, 10.49], "O79": [3.71, 4.96, 2.0], "O83": [1.09, 5.84, 4.29], "O84": [10.02, 3.69, 9.98], "O85": [3.3, 2.42, 10.13], "O89": [0.29, 0.47, 3.11], "O90": [10.93, 1.32, 0.2], "O92": [1.39, 6.74, 6.61], "O94": [9.03, 0.74, 5.42], "O98": [2.85, 1.21, 7.56], "O102": [6.54, 4.57, 2.86], "O103": [9.55, 8.32, 9.66], "O104": [2.54, 3.84, 6.2], "O107": [9.99, 0.62, 8.21], "O109": [10.7, 3.61, 1.29], "As112": [1.99, 4.08, 2.01]}}]}